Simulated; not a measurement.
{"formula": "BaAl4Se7", "space_group": "Pc", "property": "large polarons", "method": {"name": "r²SCAN+rVV10, by Fröhlich's model and Feynman's solution of it, from the band masses, the Born charges and the vibrations at Γ, with the response to a field in r²SCAN", "program": "dft", "known_error": "In our tests on six simple semiconductors and halides, the electrons' coupling lay within 20% of the value that follows from measurements in five (listed by Devreese, arXiv:cond-mat/0004497) and was half of it in CuCl (whose measured phonon we took from memory), and holes, edges of d or f bands and compounds of Pb, Bi or Po weren't tested."}, "notes": ["Spin–orbit coupling is left out. Where an edge is made of the levels of Se, other than s levels, it can change that carrier's mass severalfold, and the other values change with the mass.", "Masses are in electron masses, at the polar phonons' energy from each band edge, and α is the Fröhlich coupling. The model leaves out short-range forces, which can trap a carrier whatever its α.", "Here k is in the reciprocal vectors of the cell that is given.", "The remaining notes are on the crystal's structure and ground state.", "The gap in r²SCAN+rVV10 is typically 20 to 30% too narrow, by our tests."], "caution": "Some of these results are doubtful; see the notes after them.", "values": {"electron_frohlich_coupling": null, "electron_polaron_binding_meV": null, "electron_polaron_mass_m_e": null, "hole_frohlich_coupling": null, "hole_polaron_binding_meV": null, "hole_polaron_mass_m_e": null, "mean_longitudinal_polar_phonon_meV": null}, "structure": {"cell": {"a": 7.652, "b": 6.523, "c": 14.704, "beta": 121.17}, "sites": [["Ba", "2a", 0, 0.1444, 0], ["Al", "2a", 0.0739, 0.3452, 0.3184], ["Al", "2a", 0.3296, 0.1345, 0.8209], ["Al", "2a", 0.559, 0.338, 0.3051], ["Al", "2a", 0.5652, 0.4882, 0.0445], ["Se", "2a", 0.0025, -0.0003, 0.2673], ["Se", "2a", 0.2393, 0.394, 0.5025], ["Se", "2a", 0.2402, 0.4791, 0.739], ["Se", "2a", 0.4703, 0.0125, 0.2253], ["Se", "2a", 0.5596, 0.1358, 0.0061], ["Se", "2a", 0.7481, 0.4745, 0.7401], ["Se", "2a", 0.7788, 0.3522, 0.4913]], "relaxed_in": "r²SCAN+rVV10", "starting_structure": "a measured one from the Crystallography Open Database"}, "ground_state": {"method": "r²SCAN+rVV10", "program": "dft", "energy_above_hull_meV_per_atom": 14, "magnetic_order": "none"}, "notes_on_the_results": {"notes": ["A polar vibration is so soft that the coupling depends on small errors in the forces. The lowest polar one lies at 17 cm⁻¹, and its kinetic energy is 60% Se and 35% Ba. Adding (2.5 meV)² to the square of each vibration's energy changes the coupling by more than our limit of 8%.", "ε∞ is 5.33 and ε₀ is 12.3, and 1/ε∞ − 1/ε₀, as a mean over directions, is 0.106. The longitudinal polar modes that screen most lie between 7 and 54 meV. One mean stands for them only roughly. Of all this, only ε∞ counts as a value.", "Electrons, at the zone-boundary point k = (0, 0.5, 0): the conductivity mass is 0.40, and α uses ⟨√m⟩² = 0.40. Summed over the polar modes, α is 2.06, and with a mean phonon of 17 meV the length √(ħ/2mω) is 23.3 Å. The polaron is bound by 36.8 meV, and its mass is 0.60. None of these numbers for the electrons counts as a value, since they rest on that soft vibration, and since in r²SCAN+rVV10 another valley at Γ, or a flat stretch of the band, lies within 0.05 eV of their edge, and the model leaves that out.", "Holes, at the zone-boundary point k = (0, 0.5, 0): the conductivity mass is 1.5, and α uses ⟨√m⟩² = 1.5. Summed over the polar modes, α is 4.07, and with a mean phonon of 17 meV the length √(ħ/2mω) is 12.0 Å. The polaron is bound by 74.3 meV, and its mass is 6.6. With the band's anisotropy, the coupling is taken to add to the polaron's mass as α = 5.19 would in a round band. By direction and band, the masses run from about 0.88 to 4.0 or more, so one mass stands for them only roughly. Another valley at a point near k = (0.11, 0.17, −0.05), 0.07 eV further from the gap, is left out. None of these numbers for the holes counts as a value, since they rest on that soft vibration.", "The lowest vibration at Γ, at 17 cm⁻¹, is too near zero to tell whether the crystal would distort."]}, "run_times": {"this_property": ["r²SCAN+rVV10 finite-difference Γ-point phonons with their ground state (24 atoms, 24 k-points): 13 min on 16 vCPUs (AMD EPYC).", "r²SCAN DFPT permittivity and Born charges with their ground state (24 atoms, 24 k-points, further k-points of its own for the field's response): 69 s on 16 vCPUs (AMD EPYC).", "r²SCAN+rVV10 single point with band energies, 7 runs (24 atoms, 18 k-points): from 9 s (bands at 5 k-points) to 91 s (bands at 105 k-points) on 16 vCPUs (AMD EPYC), summing to 3.3 min.", "Together these used 4.6 vCPU-hours."]}}